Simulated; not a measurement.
{"property": "XPS core-level shifts at a defect", "host": "wurtzite GaN", "formula": "GaN", "space_group": "P6_3mc", "defect": "Mg on a site of Ga next to Sn on a site of Ga", "symbol": "Mg_Ga–Sn_Ga(0)", "charge": 0, "series": ["Core-level shifts of Mg in wurtzite GaN", "Core-level shifts of Sn in wurtzite GaN", "Core-level shifts of the host's atoms around a guest on a site of Ga next to Sn on a site of Ga in wurtzite GaN"], "method": "Every value is calculated by DFT, and not measured, in the plane-wave PAW program VASP 6.6.1. The cell has 156 sites, on a lattice from r²SCAN in our DFT code, with one mean-value k-point, a cutoff of 410 eV, a finer grid for the density than usual and the PAW files Ga_d_GW, Mg_GW, N and Sn_d. The start is the lowest state of this charge in an earlier search of many sites, shapes and spins, in r²SCAN and HSE06. Its relaxation is in the meta-GGA r²SCAN, as a closed shell. That state's bonds, charges and core levels are used to choose at most three atoms, within 5.5 Å of the defect. On that structure, r²SCAN, the screened hybrid HSE06 and the GGA PBEsol give each one's binding energy as the difference of two total energies (ΔSCF), without and with a whole core hole. Its electron leaves the cell, the valence electrons relax, and the atoms and the other core electrons are held. The hole has no spin, and there is no spin–orbit coupling. Such an energy holds a constant of the PAW file, so only its shift is given, from a reference in the same supercell. Our own code aligns each cell with the perfect one by its far atoms' core levels, and takes out the potential of a charged defect's images, as Kumagai and Oba's point charges (Phys. Rev. B 89, 195205) in the crystal's calculated static permittivity. Bader charges are from critic2, with the smooth valence density summed in the whole density's basins, so they can differ from all-electron ones. The warm-ups start from neutral atoms' density, which in a charged cell draws a harmless warning from VASP's mixer (BRMIX).", "definitions": "A positive shift is to a higher binding energy. It's that between two peaks of one sample, with one Fermi level, in the limit of few defects. A defect that moves the Fermi level also moves all the peaks together, which isn't counted. A charged defect's own potential is counted, with no screening by free carriers or by a nearby defect of the other sign. The initial-state part is from the Kohn–Sham core level in the ground state, and the screening part is the rest, which is negative where the electrons screen the hole better than at the reference. The final state is the one that an SCF with a closed shell reached, and there are no satellites, widths or intensities. Few atoms lie beside a dilute defect, so a shift doesn't show that its peak could be seen. A small v is a vacancy.", "lab_check": "This method missed its lab check, whose mark was a mean miss of 25%. On 36 shifts of a host's atom with one or two known bonds changed, r²SCAN's mean miss was 0.63 eV, or 56% of the measured shifts' mean size (59% in HSE06 and 52% in PBEsol). Of the 34 that were measured at 0.3 eV or more, it gave 33 the right sign and 1 almost no shift, but it gave the smaller shift of Si–H in silicon the wrong sign. All are lines of O, C, Si, Ge or As, so no metal's line was checked, and none was measured at a lone defect in a bulk crystal. They are of the same bond at a surface, at an interface or in a film, where its strain, screening and charge differ. Our shift was too large in 13 of the 14 where our defect was charged (mostly O–H), and too small in 15 of the 22 where it was neutral. On 6 shifts between two forms of a guest, mostly in heavily doped or implanted samples, r²SCAN's mean miss was 2.55 eV (89%), with every sign right. Most of that miss is from two shifts in SiO₂ between forms of opposite charge, which it made about 2.5 times too large.", "known_error": "In our tests in r²SCAN, a cell about twice as large moved 35 shifts at 16 charged defects by a mean 0.02 eV (1.5% of their mean size) and at most 0.08, and 12 shifts at 6 neutral ones by a mean 0.04 eV (6%) and at most 0.15, at a deep defect in silicon. A cutoff of 600 eV with harder PAW files for the light elements moved 20 shifts by a mean 0.01 eV (0.7%). Like atoms' core levels in the perfect cells differ by up to 0.04 eV, and mostly by under 0.01, so a shift of under 0.1 eV means little. Searching 61 defects again, with three times the random moves, found a lower state at 7 of their 183 stable charges (4%).", "notes": ["In our test on one pair of gas molecules, the frozen core of this PAW file for Mg made the Mg 2p shift 13% larger than all-electron ΔSCF's in PySCF."], "lines": [{"line": "Mg 2p", "atom": "Mg1", "which": "the defect's own Mg", "neighbours_in_r²SCAN": "4 N at 2.01 to 2.06 Å", "Bader_charge_in_r²SCAN_e": 1.62, "against": "the line of Mg_Ga(-1) in the same crystal", "shift_eV": {"r²SCAN": 0.43, "HSE06": 0.45, "PBEsol": 0.43}, "agreement_between_methods": "The three methods agree on the sign. They span 0.02 eV, or 5% of their mean size.", "parts_in_r²SCAN_eV": {"initial_state": 0.44, "screening": -0.01}, "alignment_and_images_included_in_r²SCAN_eV": 0.42, "reference_sites_in_r²SCAN": [{"neighbours": "4 N at 2.03 to 2.04 Å", "Bader_charge_e": 1.62}]}, {"line": "Sn 3d", "atom": "Sn2", "which": "the defect's own Sn", "neighbours_in_r²SCAN": "4 N at 2.01 to 2.07 Å", "Bader_charge_in_r²SCAN_e": 1.99, "against": "the line of Sn_Ga(+1) in the same crystal", "shift_eV": {"r²SCAN": -0.48, "HSE06": -0.48, "PBEsol": -0.46}, "agreement_between_methods": "The three methods agree on the sign. They span 0.02 eV, or 4% of their mean size.", "parts_in_r²SCAN_eV": {"initial_state": -0.49, "screening": 0.01}, "alignment_and_images_included_in_r²SCAN_eV": -0.36, "reference_sites_in_r²SCAN": [{"neighbours": "4 N at 2.04 to 2.05 Å", "Bader_charge_e": 2.0}]}, {"line": "N 1s", "atom": "N5", "which": "the N whose bonds the defect changes most, or one of several such, which is on or near a site of its own, 2.0 Å from the nearest part of the defect", "neighbours_in_r²SCAN": "2 Ga at 1.93 Å, 1 Sn at 2.01 Å and 1 Mg at 2.06 Å", "Bader_charge_in_r²SCAN_e": -1.69, "against": "the line of N in the perfect crystal", "shift_eV": {"r²SCAN": -0.18, "HSE06": -0.17, "PBEsol": -0.2}, "agreement_between_methods": "The three methods agree on the sign. They span 0.03 eV, or 16% of their mean size.", "parts_in_r²SCAN_eV": {"initial_state": -0.22, "screening": 0.04}, "alignment_and_images_included_in_r²SCAN_eV": 0.06, "reference_sites_in_r²SCAN": [{"neighbours": "4 Ga at 1.95 Å", "Bader_charge_e": -1.61}]}], "structure_in_r²SCAN": {"shape": "One Mg lies on a 4-fold site of Ga, with 4 N at 2.01 to 2.06 Å. One Sn lies on a 4-fold site of Ga, with 4 N at 2.01 to 2.07 Å. Those two atoms are 3.23 Å apart.", "largest_force_eV_per_Å": 0.02, "triplet_above_the_closed_shell_at_this_structure_and_k_point_eV": 3.08, "nearest_and_most_shifted_atoms": {"columns": "atom, x, y and z (Å from the defect's middle), Bader charge (e), and initial-state shift (eV; Ga 2p, Mg 2p, N 1s and Sn 3d) from its own site in the perfect crystal, or for one of the defect's own atoms from its reference", "rows": ["Mg1 -0.805 0.465 -1.318 +1.62 +0.44", "Sn2 0.805 -0.464 1.318 +1.99 -0.49", "N3 -2.456 -0.517 -1.919 -1.72 -0.86", "N4 -0.775 2.386 -1.918 -1.72 -0.85", "N5 -0.865 0.498 0.736 -1.69 -0.22", "N6 0.891 -0.511 -1.880 -1.73 -0.62", "N7 2.496 0.494 0.673 -1.60 +0.43", "N8 0.817 -2.407 0.671 -1.60 +0.43", "N9 0.822 -0.474 3.384 -1.61 +0.43", "Ga10 -2.384 -0.478 -3.831 +1.61 -0.21", "Ga11 -0.773 2.307 -3.831 +1.61 -0.21", "Ga12 0.827 -0.472 -3.817 +1.61 -0.11", "N13 -0.774 0.449 -4.459 -1.62 -0.06", "Ga14 -2.358 3.218 -1.260 +1.61 -0.20", "Ga15 -3.969 0.437 -1.261 +1.61 -0.20", "Ga16 0.806 3.212 -1.260 +1.61 -0.18"]}, "references": {"Mg_Ga(-1)": "One Mg lies on a 4-fold site of Ga, with 4 N at 2.03 to 2.04 Å.", "Sn_Ga(+1)": "One Sn lies on a 4-fold site of Ga, with 4 N at 2.04 to 2.05 Å."}, "primitive_cell_Å": ["3.1839 0.0000 0.0000", "-1.5920 2.7574 0.0000", "0.0000 0.0000 5.1846"], "supercell_matrix": [[3, -1, 1], [-2, -3, 2], [1, -2, -2]], "nearest_image_Å": 12.6}, "run_times": ["r²SCAN relaxation in VASP, with core levels and a triplet's single point, 3 runs (156 atoms): 672 to 1,164 s each on 16 vCPUs (AMD EPYC).", "r²SCAN relaxation of the perfect cell in VASP, with core levels (156 atoms): 701 s on 16 vCPUs (AMD EPYC).", "r²SCAN single point in VASP, and its Bader charges in critic2, 4 runs (156 atoms): 605 to 690 s each on 16 vCPUs (AMD EPYC).", "r²SCAN single points without a core hole and with each, in VASP, from a semilocal warm-up, 4 runs (156 atoms): 970 to 1,898 s each on 16 vCPUs (AMD EPYC, Intel Xeon).", "HSE06 single point without a core hole, in VASP, from a semilocal warm-up, 4 runs (156 atoms): 2,170 to 3,015 s each on 16 vCPUs (AMD EPYC).", "HSE06 single point with a core hole, in VASP, from a semilocal warm-up, 6 runs (156 atoms): 1,786 to 3,237 s each on 16 vCPUs (AMD EPYC, Intel Xeon).", "PBEsol single points without a core hole and with each, in VASP, from a semilocal warm-up, 4 runs (156 atoms): 486 to 1,003 s each on 16 vCPUs (AMD EPYC).", "PBEsol single point without a core hole, in VASP, from a semilocal warm-up (156 atoms): 181 s on 16 vCPUs (Intel Xeon)."]}